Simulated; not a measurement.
{"formula": "BiSbO4", "space_group": "C2/c", "property": "relaxed structure and ground state", "method": {"name": "vdW-DF3-opt2", "program": "VASP 6.6.1", "in_general": "The crystal is relaxed with density functional theory in VASP, a plane-wave PAW code, using vdW-DF3-opt2, a nonlocal van der Waals functional, with spin. DFT starts from a learned potential's guess (PET-MAD or PET-OMat) where that lies near the starting structure, and from the starting structure too where the guess goes far. A few collinear magnetic orders are tried wherever a moment survives, and the relaxation keeps the starting symmetry unless such an order lowers it. All this is at 0 K, for perfectly ordered crystals, without zero-point energy, spin–orbit coupling or a Hubbard U. VASP gives the energies, forces and stresses, and our own optimiser moves the atoms and the cell, with the stress corrected for the finite cutoff.", "caveats": ["Spin–orbit coupling, which is left out, may narrow this gap. In our tests on 266 insulators with bismuth, pooled over methods from PBE and r²SCAN to hybrids and G₀W₀, it took 0.45 eV off the gap in the median, and up to 1.7."]}, "structure": {"cell": {"a": 12.058, "b": 4.965, "c": 5.506, "beta": 106.24}, "sites": [["Bi", "4e", 0, 0.2449, 0.25], ["Sb", "4c", 0.25, 0.25, 0], ["O", "8f", 0.0954, 0.094, 0.9632], ["O", "8f", 0.1844, 0.4488, 0.669]], "relaxed_in": "vdW-DF3-opt2", "starting_structure": "a measured one from the Crystallography Open Database", "before_relaxation": {"space_group": "C2/c", "cell": {"a": 12.029, "b": 4.878, "c": 5.452, "beta": 105.29}, "sites": [["Bi", "4e", 0, 0.2375, 0.25], ["Sb", "4c", 0.25, 0.25, 0], ["O", "8f", 0.095, 0.091, 0.966], ["O", "8f", 0.188, 0.458, 0.678]]}}, "values": {"volume_Å3_per_atom": 13.19, "density_g_per_cm3": 8.28, "formation_energy_eV_per_atom": -1.503, "band_gap_eV": 2.67, "least_direct_gap_eV": 2.71, "magnetic_order": "none"}, "measured": ["Measured at 293 K: a = 12.029 Å, b = 4.878 Å, c = 5.452 Å and β = 105.29° (Acta Chemica Scandinavica, 1995; COD 1558107). The relaxed volume is 2.6% larger. In the measured cell, the relaxed fractional coordinates put every atom within 0.08 Å of its measured place."], "notes_on_the_results": {"notes": ["Relaxed BiSbO₄: space group C2/c, 12 atoms in the primitive cell, 13.19 Å³ per atom, 8.28 g/cm³", "Neighbours: Bi has 8 O (4 at 2.19 to 2.32 and 4 at 2.83 to 2.90 Å). Sb has 6 O (2 at 1.98 and 4 at 2.03 Å) [SbO₆ octahedron, angles 82 to 98°]. O1 has 1 Sb at 1.98 Å and 2 Bi at 2.19 and 2.32 Å. O2 has 2 Sb at 2.03 Å (132° apart) and 2 Bi at 2.83 and 2.90 Å. The shortest Bi–Sb distance is 3.65 Å, Bi–Bi 3.67 Å and Sb–Sb 3.71 Å.", "Formation energy: −1.503 eV per atom, from rhombohedral Bi (space group R-3m), rhombohedral Sb (space group R-3m) and O₂ molecules.", "Magnetism: no moments survive from a start with parallel spins.", "Band gap (vdW-DF3-opt2): 2.67 eV, indirect, from Γ to the zone-boundary point k = (1, 0, 0). The least direct gap is 2.71 eV, at a point near k = (0.54, 0, 0.05). Spin–orbit coupling, which is left out, may narrow this gap. In our tests on 266 insulators with bismuth, pooled over methods from PBE and r²SCAN to hybrids and G₀W₀, it took 0.45 eV off the gap in the median, and up to 1.7. Here k is in the reciprocal axes of the conventional cell."]}, "run_times": {"this_calculation": ["VASP, vdW-DF3-opt2 single point, 2 runs (12 atoms): 44 s (36 k-points, spin-polarised, light settings) and 97 s (128 k-points) on 16 vCPUs.", "The learned potential PET-OMat, finite-difference Hessian to precondition DFT's relaxation (12 atoms): 11 s on 4 vCPUs (AMD EPYC).", "VASP, vdW-DF3-opt2 relaxation (12 atoms, 36 k-points, 4 steps): 2.3 min on 16 vCPUs (Intel Xeon).", "VASP, vdW-DF3-opt2 single point with band energies (12 atoms, 60 k-points, bands at 156 k-points): 3.5 min on 16 vCPUs (Intel Xeon).", "Together these used 2.2 vCPU-hours."]}}